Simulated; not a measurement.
{"formula": "Ti3Au4Sn4", "space_group": "I-42m", "property": "electric field gradients and quadrupole couplings", "method": {"name": "r²SCAN", "program": "dft", "known_error": "These runs use's own PAW data, which differ from the ground state's."}, "notes": ["The gradients are for atoms at rest. Vzz is the tensor's principal value of largest size. A coupling is the size of eQVzz/h, for the isotope's tabulated quadrupole moment Q (Stone, IAEA, INDC(NDS)-0833, 2021). A site's number counts its element's sites in the structure's order.", "Spin–orbit coupling is left out, which can move the gradients at and beside Au and Sn. In our tests it moved some heavy elements' by next to nothing, and Bi's in Bi₂Se₃ by over half.", "The remaining notes are on the crystal's structure and ground state.", "In an intermetallic compound, boride, carbide or silicide of a transition metal, the gap in r²SCAN can be too wide as well as too narrow."], "structure": {"cell": {"a": 6.283, "c": 12.554}, "sites": [["Ti", "2a", 0, 0, 0], ["Ti", "4d", 0, 0.5, 0.25], ["Au", "8i", 0.2337, 0.2337, 0.1288], ["Sn", "4c", 0, 0.5, 0], ["Sn", "4e", 0, 0, 0.2687]], "relaxed_in": "r²SCAN", "starting_structure": "a calculated one from the Open Quantum Materials Database"}, "values": {"sites": {"Ti1": {"Vzz_1e21_V_per_m2": -0.6, "asymmetry": 0.0, "isotope": "49Ti", "quadrupole_coupling_size_MHz": 3.59, "highest_NQR_line_MHz": 0.77}, "Ti2": {"Vzz_1e21_V_per_m2": 0.168, "asymmetry": 0.0, "isotope": "49Ti", "quadrupole_coupling_size_MHz": 1.01, "highest_NQR_line_MHz": 0.216}, "Au": {"Vzz_1e21_V_per_m2": 4.71, "asymmetry": 0.12, "Vzz_axis": "towards a neighbouring Sn", "isotope": "197Au", "quadrupole_coupling_size_MHz": 62.3, "highest_NQR_line_MHz": 31.2}, "Sn1": {"Vzz_1e21_V_per_m2": 12.3, "asymmetry": 0.08}, "Sn2": {"Vzz_1e21_V_per_m2": -10.9, "asymmetry": 0.74}}}, "ground_state": {"method": "r²SCAN", "program": "dft", "energy_above_hull_meV_per_atom": 0, "magnetic_order": "none"}, "notes_on_the_results": {"notes": ["Among the atoms of Au, Vzz lies along 4 different directions.", "By Löwdin's projections in the DFT code, Au's d orbitals hold 9.51 electrons, and dxy + dx²−y² − (dxz + dyz)/2 − dz² is −0.08, with z along the axis of Vzz. These counts move charge from anions to cations, so they compare only between sites with like neighbours, and to about 0.03 electron. A positive imbalance makes Vzz more positive, but uneven p orbitals, which aren't counted, often outweigh it.", "The gradient at Au is less sure than the known error says. Those of linear gold(I) were 11 to 38% too small, and those of square-planar gold(III) up to 1.9 mm/s off, most of all where the measured one is near zero."]}, "run_times": {"this_property": ["r²SCAN single point with electric field gradients (11 atoms, 147 k-points): 16 s on 4 vCPUs (Intel Xeon).", "r²SCAN single point (11 atoms, 147 k-points): 19 s on 4 vCPUs (AMD EPYC).", "Together these used 2.3 vCPU-minutes."]}}